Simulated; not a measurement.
{"formula": "Cr3NiRh6", "space_group": "P2_1/m", "property": "relaxed structure and formation energy", "method": {"name": "r²SCAN", "program": "dft", "known_error": "On magnetic metals in our tests, it missed measured formation enthalpies by 0.08 eV per atom and volumes by 2% on average. Its competing phases and elements may have used any of our builds. Put on one zero, their energies agreed within 0.13 meV per atom in nine of ten, but about one magnetic run in fifty ended in another state."}, "notes": ["A learned potential took the relaxation's first steps, and DFT finished it. No distortion of lower symmetry was looked for, except any that an order of spins or orbitals brings, so the crystal may be unstable against one.", "The hull is built from a list of measured and predicted phases of these elements, in the same method. Most of those were relaxed by a learned potential and then loosely by DFT, which in a few left the potential's cell as it was.", "In our tests the cohesive energies of 22 transition metals missed by 0.4 eV per atom on average, and a compound carries its elements' errors in proportion.", "The states at the Fermi level are averaged over about 0.1 eV.", "A label such as Cr1 counts that element's sites, in the structure's order.", "The formation energy is relative to antiferromagnetic bcc Cr, ferromagnetic fcc Ni and fcc Rh.", "Our list of phases has no other structure of this formula, so none was compared.", "r²SCAN puts the magnetic metals Cr, Fe and Co too low in energy beside many of their compounds, so one that has been made can seem unstable, most of all where that element is among its competing phases. In our tests, the formation energies of CoSb, Co₂P, Zr₂Co, HfCo₂, FeGe, FeSi and Cr₃Si lay about 0.1 to 0.2 eV per atom above measured ones, but those of Pt's alloys with Cr or Fe (CrPt₃, FePt, FePt₃ and Fe₃Pt) lay about as far below.", "r²SCAN can give a metal moments that are too large, or that the real one lacks, and can choose the wrong order."], "structure": {"cell": {"a": 7.099, "b": 4.264, "c": 9.297, "beta": 110.07}, "sites": [["Cr", "2e", 0.0998, 0.25, 0.2315], ["Cr", "2e", 0.2958, 0.25, 0.0286], ["Cr", "2e", 0.6872, 0.25, 0.6281], ["Ni", "2e", 0.9014, 0.25, 0.4345], ["Rh", "2e", 0.0864, 0.25, 0.7216], ["Rh", "2e", 0.2865, 0.25, 0.5295], ["Rh", "2e", 0.5014, 0.25, 0.3324], ["Rh", "2e", 0.5001, 0.25, 0.8355], ["Rh", "2e", 0.7073, 0.25, 0.1379], ["Rh", "2e", 0.8973, 0.25, 0.9318]], "relaxed_in": "r²SCAN", "before_relaxation": {"source": "a calculated one from the Alexandria database", "space_group": "P2_1/m", "cell": {"a": 7.106, "b": 4.25, "c": 9.308, "beta": 109.6}, "sites": [["Cr", "2e", 0.1068, 0.25, 0.2337], ["Cr", "2e", 0.2921, 0.25, 0.0317], ["Cr", "2e", 0.6927, 0.25, 0.6316], ["Ni", "2e", 0.9032, 0.25, 0.436], ["Rh", "2e", 0.0856, 0.25, 0.7249], ["Rh", "2e", 0.29, 0.25, 0.5278], ["Rh", "2e", 0.498, 0.25, 0.3315], ["Rh", "2e", 0.5023, 0.25, 0.8378], ["Rh", "2e", 0.7084, 0.25, 0.1354], ["Rh", "2e", 0.897, 0.25, 0.93]]}}, "values": {"formation_energy_eV_per_atom": -0.101, "energy_above_hull_meV_per_atom": 37, "cohesive_energy_eV_per_atom": 4.88, "band_gap_eV": 0.0, "states_at_fermi_level_per_eV_per_atom": 0.92, "unenhanced_sommerfeld_coefficient_mJ_per_K2_per_mol_of_atoms": 2.18, "density_g_per_cm3": 10.45, "volume_Å3_per_atom": 13.22, "magnetic_order": "antiferromagnetic", "kind_of_order_is_decided_in_this_method": true, "net_moment_μB_per_formula_unit": 0.0, "dimensions_of_bonding": 3, "is_polar": false, "nearest_neighbours_Å": {"Ni–Rh": 2.54, "Cr–Rh": 2.61, "Rh–Rh": 2.64}, "neighbours": {"Cr1": "8 Rh at 2.62 to 2.68 Å, 3 Cr (2 at 2.68 and 1 at 2.70 Å) and 1 Ni at 2.71 Å [anticuboctahedron]", "Cr2": "11 Rh at 2.63 to 2.74 Å and 1 Cr at 2.70 Å [anticuboctahedron]", "Cr3": "9 Rh at 2.61 to 2.70 Å, 2 Cr at 2.68 Å and 1 Ni at 2.73 Å [anticuboctahedron]", "Ni": "8 Rh at 2.54 to 2.67 Å, 2 Ni at 2.61 Å and 2 Cr at 2.71 and 2.73 Å [anticuboctahedron]", "Rh1 and Rh2": "3 Ni at 2.54 to 2.60 Å, 4 Cr at 2.62 to 2.73 Å and 5 Rh at 2.64 to 2.76 Å [anticuboctahedron]", "Rh3": "5 Cr (3 at 2.61, 1 at 2.68 and 1 at 2.70 Å), 6 Rh at 2.64 to 2.76 Å and 1 Ni at 2.67 Å [anticuboctahedron]", "Rh4": "8 Rh at 2.64 to 2.76 Å and 4 Cr (2 at 2.64, 1 at 2.67 and 1 at 2.69 Å) [anticuboctahedron]", "Rh5": "4 Cr (1 at 2.62, 2 at 2.63 and 1 at 2.74 Å), 1 Ni at 2.63 Å and 7 Rh at 2.65 to 2.70 Å [anticuboctahedron]", "Rh6": "7 Cr at 2.62 to 2.70 Å and 5 Rh (3 at 2.65, 1 at 2.70 and 1 at 2.72 Å) [anticuboctahedron]"}, "lowest_mixture_of_other_formulas": [{"formula": "CrRh3", "space_group": "Pm-3m", "share_of_atoms": 0.6, "formation_energy_eV_per_atom": -0.155, "structure_is_from": "the Materials Project"}, {"formula": "CrRh", "space_group": "P4/mmm", "share_of_atoms": 0.3, "formation_energy_eV_per_atom": -0.15, "structure_is_by_analogy": true}, {"formula": "Ni", "share_of_atoms": 0.1}], "energy_above_that_mixture_meV_per_atom": 37}, "run_times": {"relaxation_and_ground_state": ["The learned potential PET-OMat, first guess at the structure, which DFT may not use (20 atoms): 12 s on 4 vCPUs (AMD EPYC).", "r²SCAN single point (20 atoms, 36 k-points, spin-polarised): 2.0 min on 4 vCPUs (Intel Xeon).", "r²SCAN single point (20 atoms, 120 k-points, spin-polarised, light settings): 97 s on 16 vCPUs (Intel Xeon).", "r²SCAN relaxation, 7 runs (spin-polarised): from 63 s (20 atoms, 144 k-points, 5 steps) to 5.1 min (40 atoms, 84 k-points, 6 steps) on 16 vCPUs (Intel Xeon), summing to 17 min.", "r²SCAN single point, 51 runs: from 12 s (20 atoms, 120 k-points, light settings) to 5.2 min (40 atoms, 192 k-points, spin-polarised) on 16 vCPUs (Intel Xeon), summing to 76 min.", "r²SCAN single point with band energies (40 atoms, 192 k-points, bands at 118 k-points, spin-polarised): 5.3 min on 16 vCPUs (Intel Xeon).", "Together these used 27 vCPU-hours."]}}